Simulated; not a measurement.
{"formula": "Zr2Nb3Ru", "space_group": "P6_3/mmc", "property": "optical response and colour of a metal", "method": {"name": "r²SCAN", "program": "dft", "known_error": "In our tests on 21 metals, its reflectance near 633 nm missed the measured one by 4 percentage points in the median, but by 19 to 28 in copper, TiN and AuAl₂, and in an earlier test by 38 in VN."}, "notes": ["The spectrum is that of independent particles, without local fields or spin–orbit coupling. The free electrons' damping isn't calculated, but taken as 0.1 eV. The transitions between bands are smeared by 0.1 eV, and their lifetimes, which would smooth peaks and dips, are left out.", "A reflectance is a flat surface's at normal incidence, and the colour is that of its mirror reflection in daylight. They and ε are means over polarisations. The film is free-standing and has that mean ε, and the sunlight is AM1.5G. The sphere is far smaller than the wavelength, and a value for a range is a mean over photon energy.", "The lowest plasmon is taken as the first energy at which ε₁ rises through zero with an ε₂ under 2, or under 5 if that zero is sharp. The strongest peak of energy loss can lie far higher. Over 8 eV ε₁ often grazes zero, so the plasmon can be many eV wide, and another zero could have counted. Its energy hasn't been tested against measurement."], "values": {"unscreened_plasma_energy_of_free_electrons_eV": 3.25, "least_unscreened_plasma_energy_over_polarisations_eV": 2.95, "polarisation_of_plasmon_and_onset": "across c", "lowest_plasmon_eV": 18.33, "interband_onset_eV": null, "reflectance_percent": {"450 nm": 54, "550 nm": 60, "633 nm": 66, "650 nm": 66}, "permittivity_at_633_nm": {"ε1": -9.2, "ε2": 31}, "interband_ε2": {"0.5 eV": 82, "0.75 eV": 66, "1 eV": 61, "1.25 eV": 52, "1.5 eV": 43, "2 eV": 28, "3 eV": 21, "5 eV": 13}, "plasmonic_quality_−ε1/ε2_at_633_nm": 0.3, "colour_CIELAB": {"L*": 82, "a*": 3, "b*": 6, "C*": 7}, "sunlight_absorbed_by_an_opaque_piece_percent": 36, "daylight_through_a_10_nm_film_percent": 18, "width_of_hyperbolic_range_eV": 0.0, "absorption_of_a_small_sphere_in_water_um2_per_um3": {"400 to 700 nm": 12, "700 to 1350 nm": 3.1}, "mean_interband_ε2_from_800_to_2500_nm": 59}, "structure": {"cell": {"a": 5.595, "c": 8.535}, "sites": [["Zr", "4f", "1/3", "2/3", 0.0598], ["Nb", "6h", 0.8325, 0.665, 0.25], ["Ru", "2a", 0, 0, 0]], "relaxed_in": "r²SCAN", "starting_structure": "a guess, made by putting other elements into another crystal's structure, and relaxing or resizing it with learned potentials"}, "ground_state": {"method": "r²SCAN", "program": "dft", "energy_above_hull_meV_per_atom": 26, "magnetic_order": "none"}, "notes_on_the_results": {"notes": ["The free electrons' plasma energy is 3.25 eV (3.4 across c and 2.9 along c). The plasmon is given for light polarised across c, where the crystal conducts best. That polarisation's ε₁ first rises through zero at 0.51 eV, but with an ε₂ of 94 that is too damped to count as a plasmon. The lowest zero that is sharp, or has little loss, is the plasmon at 18.33 eV.", "For light polarised across c, the ε₂ of the transitions between bands is already over 1 at 0.3 eV, the lowest energy that is looked at, so no onset is given. A clear window, in which it stays under 1 just above the plasmon, is looked for only where the plasmon lies under 5 eV.", "The absorption of a small sphere of it in water has no strong, clear peak between 0.5 and 5 eV, but rises to 43 μm² per μm³ by 5 eV. The sphere's plasmon needs ε₁ near −3.5 and a small ε₂.", "From 2.77 eV to 3.12 eV, ε₁ is negative for one polarisation and positive for another, and that is the widest of several such stretches. But to count as hyperbolic it has to be larger in size than ε₂ in both, and no such range is 0.05 eV wide. Within that stretch it comes nearest at 2.92 eV, where ε is 2.1 + 18i across c and −5.1 + 26i along c."]}, "run_times": {"this_property": ["r²SCAN single point with independent-particle optics (12 atoms, 320 k-points, 208 bands, k·p interpolation between the k-points): 2.1 min on 4 vCPUs (AMD EPYC)."]}}